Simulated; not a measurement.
{"formula": "C13H13N5S", "space_group": "P-1", "property": "spin–orbit splittings at the band edges", "method": {"name": "r²SCAN with spin–orbit coupling", "program": "dft", "known_error": "In our tests on 11 semiconductors with no atom heavier than tellurium, r²SCAN's split-off energies were typically 5% under the measured ones (in Carrier and Wei, arXiv:cond-mat/0403409), while its gaps are usually too narrow, and its spin splittings have had only one test against measurement (Sakano et al., arXiv:1205.3005)."}, "notes": ["The bands, and so the gap, were made self-consistent with spin–orbit coupling, with no atom moved.", "The crystal has an inversion, which with time reversal keeps every level twofold, so no band's spins are split.", "Coordinates of k are in the reciprocal axes of the conventional cell.", "The remaining notes are on the crystal's structure and ground state.", "In a crystal of molecules, the gap in r²SCAN+rVV10 was typically 35 to 45% narrower than by G₀W₀ in our tests."], "structure": {"cell": {"a": 7.452, "b": 7.724, "c": 11.913, "alpha": 76.22, "beta": 75.11, "gamma": 79.78}, "sites": [["C", "2i", 0.0509, 0.0681, 0.1654], ["C", "2i", 0.0582, 0.1503, 0.2564], ["C", "2i", 0.1032, 0.16, 0.0497], ["C", "2i", 0.1179, 0.3176, 0.2287], ["C", "2i", 0.174, 0.3965, 0.1085], ["C", "2i", 0.193, 0.2911, 0.536], ["C", "2i", 0.2047, 0.3101, 0.6515], ["C", "2i", 0.3042, 0.7281, 0.3527], ["C", "2i", 0.3127, 0.6517, 0.9677], ["C", "2i", 0.3775, 0.6776, 0.7593], ["C", "2i", 0.3836, 0.8153, 0.951], ["C", "2i", 0.4429, 0.8393, 0.7395], ["C", "2i", 0.4457, 0.9087, 0.8377], ["H", "2i", 0.0052, 0.9367, 0.1846], ["H", "2i", 0.0176, 0.0839, 0.3485], ["H", "2i", 0.0467, 0.3139, 0.5293], ["H", "2i", 0.0988, 0.1057, 0.9746], ["H", "2i", 0.1247, 0.3873, 0.296], ["H", "2i", 0.2508, 0.1554, 0.5224], ["H", "2i", 0.2726, 0.3878, 0.4677], ["H", "2i", 0.2597, 0.6114, 0.1479], ["H", "2i", 0.2598, 0.4671, 0.888], ["H", "2i", 0.3705, 0.6118, 0.6901], ["H", "2i", 0.3845, 0.8637, 0.0289], ["H", "2i", 0.4932, 0.9114, 0.6502], ["H", "2i", 0.497, 0.0369, 0.8233], ["N", "2i", 0.1651, 0.3203, 0.0211], ["N", "2i", 0.2106, 0.3248, 0.7447], ["N", "2i", 0.2455, 0.5595, 0.0781], ["N", "2i", 0.3029, 0.6821, 0.2656], ["N", "2i", 0.3135, 0.5889, 0.8708], ["S", "2i", 0.302, 0.7894, 0.4747]], "relaxed_in": "r²SCAN+rVV10", "starting_structure": "a measured one from the Crystallography Open Database"}, "values": {"r²SCAN_gap_without_the_coupling_eV": 2.83, "r²SCAN_gap_with_the_coupling_eV": 2.83, "valence_top_at": "zone-boundary point k = (0.5, 0.5, 0.5)", "conduction_bottom_at": "near k = (−0.25, 0.08, 0.08)", "valence_spin_splitting_meV": 0, "valence_spin_splitting_coefficient_α_eV_Å": 0, "conduction_spin_splitting_meV": 0, "conduction_spin_splitting_coefficient_α_eV_Å": 0}, "ground_state": {"method": "r²SCAN+rVV10", "program": "dft", "energy_above_hull_meV_per_atom": 201, "magnetic_order": "none"}, "notes_on_the_results": {"notes": ["Without the coupling, neither edge is a threefold level that lies clear of the other bands, so no split-off energy is given."]}, "run_times": {"this_property": ["r²SCAN single point, 2 runs (64 atoms): 6 s (18 k-points) and 52 s (75 k-points) on 16 vCPUs.", "r²SCAN single point with band energies, 3 runs (64 atoms, 18 k-points): from 15 s (bands at 68 k-points) to 33 s (bands at 30 k-points) on 16 vCPUs, summing to 66 s.", "r²SCAN+SOC single point with band energies (64 atoms, 18 k-points, with a search for the band edges over many further k-points): 1.7 min on 16 vCPUs (Intel Xeon).", "Together these used 60 vCPU-minutes."]}}